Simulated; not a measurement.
{"formula": "PtGeF6", "space_group": "C2/m", "property": "effective masses", "method": {"name": "r²SCAN+rVV10 without spin–orbit coupling or phonons, as the bare bands' conductivity masses, averaged over each edge's carriers at 300 K", "program": "The DFT code and BoltzTraP2 26.3.1"}, "notes": ["The layers lie in the bc plane.", "A carrier's mass is the harmonic mean over directions.", "The distance to the next band is the least at one k-point, among the states within 0.1 eV of the edge.", "Spin–orbit coupling on its heavy atoms can change the masses markedly.", "Values are capped at 50 mₑ. A heavier mass is only rough, and the interpolation's noise can make it far too light.", "Coordinates of k are in the reciprocal axes of the conventional cell.", "The remaining notes are on the crystal's structure and ground state.", "In our tests on compounds of Rh, Ir, Pd, Pt or Au with oxygen or a halogen, the gap in r²SCAN+rVV10 was typically 30 to 50% narrower than HSE06's, which may itself be too wide.", "With spin–orbit coupling a gap in r²SCAN+rVV10 is usually too narrow, so it needn't be nearer the real one than the gap without."], "caution": "Some of these results are doubtful; see the notes after them.", "structure": {"cell": {"a": 8.929, "b": 5.308, "c": 4.56, "beta": 109.4}, "sites": [["Pt", "2a", 0, 0, 0], ["Ge", "2d", 0, 0.5, 0.5], ["F", "4i", 0.335, 0, 0.6142], ["F", "8j", 0.0959, 0.2535, 0.7921]], "relaxed_in": "r²SCAN+rVV10", "starting_structure": "a calculated one from the Alexandria database"}, "values": {"electron_mass_mₑ": 3.4, "electron_masses_by_direction_mₑ": {"along b": 1.4, "at 2° from c": 6.1, "at 2° from the normal to the bc plane": "over 50"}, "electron_mass_within_layers_mₑ": 2.3, "electron_density_of_states_mass_mₑ": 7.8, "effective_density_of_conduction_states_at_300_K_per_cm3": 5.5e+20, "conduction_bottom_at": "near k = (0, 0.49, 0.5)", "distance_to_the_next_conduction_band_eV": 3.09, "hole_mass_mₑ": 13, "hole_masses_by_direction_mₑ": {"at 20° from the normal to the bc plane": 9.9, "along b": 13, "at 20° from c": 18}, "hole_mass_within_layers_mₑ": 15, "hole_density_of_states_mass_mₑ": 18, "effective_density_of_valence_states_at_300_K_per_cm3": 1.9e+21, "valence_top_at": "near k = (0, 0.29, 0.5)", "distance_to_the_next_valence_band_eV": 0.24}, "ground_state": {"method": "r²SCAN+rVV10", "program": "dft", "energy_above_hull_meV_per_atom": 48, "magnetic_order": "none"}, "notes_on_the_results": {"notes": ["Electrons, whose edge lies at a point near k = (0, 0.49, 0.5): 1.40 mₑ along b, 6.09 at 2° from c and 76 at 2° from the normal to the bc plane, with a harmonic mean of 3.36. Within the layers the mass runs from 1.40 mₑ along b to 6.10 along c, with a harmonic mean of 2.28. Their density-of-states mass, with all bands and valleys, is 7.79 mₑ. At the edge's own wavevector, the next band lies 3.98 eV higher. Among the states within 0.1 eV of the edge, that vertical distance falls to about 3.09 eV.", "The gap of these bands, 2.05 eV, is well under HSE06's with spin–orbit coupling, 3.49, so their edges may be other states than the real ones, or have other shapes.", "The remaining notes are on the crystal's structure and ground state.", "The crystal's relaxation began in space group P-1 with 8 atoms in the primitive cell, and ended within 0.03 Å of the higher symmetry of space group C2/m."], "on_the_method": {"known_error": "We have no test on bands as narrow as its electrons' and holes', whose masses depend strongly on the functional, and whose real carriers often hop as small polarons."}}, "run_times": {"this_property": ["r²SCAN+rVV10 single point with band energies, 2 runs (8 atoms, 105 k-points): 5 s (bands at 1 k-point) and 14 s (bands at 150 k-points) on 4 vCPUs (AMD EPYC).", "r²SCAN+rVV10 single point with band energies, 4 runs (8 atoms, 105 k-points): from 7 s (bands at 223 k-points) to 9 s (bands at 300 k-points) on 16 vCPUs (AMD EPYC), summing to 30 s.", "BoltzTraP2, band interpolation and Boltzmann transport (8 atoms, 4 bands, 633 irreducible k-points): 13 s on 4 vCPUs (AMD EPYC).", "Together these used 10 vCPU-minutes."]}}